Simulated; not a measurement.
{"series": "cyclo[CCH2CH2CHCHCHCH2CH]*, on the clean faces of conductors", "what_changes": "the face", "about": "These values are gathered from the members' own records, and the series may have further members that aren't given here. A pair of members is compared in the methods that have both. The methods disagree on it if two put it in opposite orders, each by more than any stated margin, and it's otherwise too close to tell if one is within that margin. Signs are counted likewise. A percentage is null where the mean size is within the margin. Agreement between methods doesn't show that they're right.", "quantities": [{"quantity": "the energy of 8 CH4(g) → cyclo[CCH2CH2CHCHCHCH2CH]* + 11 H2(g), in eV", "methods_and_checks": ["Plane-wave PAW DFT. rev-vdW-DF2 made the structures and vibrations, from starts that learned potentials proposed, and r²SCAN+rVV10, optB88-vdW and RPBE are single points on those structures. optB88-vdW is close kin to rev-vdW-DF2, so their agreement shows little, and RPBE has no dispersion, so it binds large fragments too weakly. A star marks what is adsorbed. Each fragment is alone in its cell on a clean face, where a film that grows is crowded and rough. Energies are electronic, with no zero-point energy unless they say so. Against 9 binding energies of H, O and small molecules on Ru, Rh and Ir, derived from measurements, the mean absolute error was 0.33 eV (29% of the mean size) in rev-vdW-DF2, 0.49 (43%) in r²SCAN+rVV10, 0.33 (29%) in optB88-vdW and 0.29 (25%) in RPBE. In rev-vdW-DF2, all of them were too strong. RPBE's error is mostly that of NH₃ and two alkanes, which it binds too weakly or not at all. In rev-vdW-DF2, 7 differences between them of over 0.2 eV (0.61 on average) were 25% off, and 100% had the right sign. So rev-vdW-DF2 missed our pass mark (0.2 eV and 25%, with differences under 50% off and 85% right in sign). Trends between faces are barely tested. No measured case had a halogen, a precursor or a large ligand, or was on Mo or a compound."], "members": [{"member": "Ir(100)", "rev-vdW-DF2": 5.8, "r²SCAN+rVV10": 6.4, "optB88-vdW": 5.87, "RPBE": 8.84}, {"member": "IrAl(110)", "rev-vdW-DF2": 7.3, "r²SCAN+rVV10": 8.02, "optB88-vdW": 7.53, "RPBE": 10.22}, {"member": "Rh(211)", "rev-vdW-DF2": 6.05, "r²SCAN+rVV10": 6.77, "optB88-vdW": 6.13, "RPBE": 9.06}, {"member": "θ-CuAl₂(001)", "rev-vdW-DF2": 7.54, "r²SCAN+rVV10": 8.68, "optB88-vdW": 7.33, "RPBE": 9.89}], "agreement": {"margin": 0.05, "all methods but RPBE": {"on_each_member's_sign": {"agree": 4, "disagree": 0}, "on_each_pair's_order": {"agree": 5, "disagree": 1}}, "all methods": {"on_each_member's_sign": {"agree": 4, "disagree": 0}, "on_each_pair's_order": {"agree": 5, "disagree": 1}}, "r²SCAN+rVV10 against rev-vdW-DF2": {"on_each_member's_sign": {"agree": 4, "disagree": 0}, "on_each_pair's_order": {"agree": 6, "disagree": 0}, "mean_difference": 0.795, "mean_absolute_difference_as_percent_of_the_mean_size": 11.9, "mean_absolute_difference_in_changes_between_members_as_percent_of_their_mean_size": 25.0}, "optB88-vdW against rev-vdW-DF2": {"on_each_member's_sign": {"agree": 4, "disagree": 0}, "on_each_pair's_order": {"agree": 5, "disagree": 1}, "mean_difference": 0.0425, "mean_absolute_difference_as_percent_of_the_mean_size": 2.2, "mean_absolute_difference_in_changes_between_members_as_percent_of_their_mean_size": 20.6}, "RPBE against rev-vdW-DF2": {"on_each_member's_sign": {"agree": 4, "disagree": 0}, "on_each_pair's_order": {"agree": 5, "disagree": 1}, "mean_difference": 2.83, "mean_absolute_difference_as_percent_of_the_mean_size": 42.4, "mean_absolute_difference_in_changes_between_members_as_percent_of_their_mean_size": 33.4}}}]}